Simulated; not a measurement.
{"formula": "CsGdP4O12", "space_group": "P2_1/c", "property": "orbital make-up of the electronic states", "method": {"name": "r²SCAN, with Löwdin's projections of the states", "program": "our DFT code", "known_error": "In our tests on 61 crystals, our DFT code and VASP agreed within 0.05 eV on a centre and 1 point on a share nine times in ten, but another choice of orbitals often changes a share by 10 to 60% of itself, and typically moves a centre by 0.1 eV, or by 0.3 for an early metal's d and 0.7 for a metal's p."}, "notes": ["Our DFT code projects the states on free atoms' orbitals, made orthogonal by Löwdin's method, and our own script averages over energy, so counts and shares are approximate.", "A shell's centre is the mean energy of the middle 80% of its filled states, over all its element's atoms, and its marks are the means around their 10% and 90% points. Its count includes its share of the bonds, so a formally empty shell has one too.", "What a shell has below the lowest energy that is counted, as in the 2s bands of N, O and F, is left out, so its count can be short.", "r²SCAN puts Gd's filled 4f states about 3 eV too high, and its empty ones too low.", "Energies are from the valence-band top, and states are counted down to −12 eV, or −17 for Cs 5p. A shell may have gaps between its marks, so its centre is a mean and needn't be a level. Weight in a distant band can pull a mark far out, and the centre too.", "The shares of the highest filled and the lowest empty state are means over any states that are degenerate with them. Those within 0.3 eV can differ, since a flatter band nearby can outweigh that state.", "The rest of the states lies in shells that aren't named, such as most elements' outer s, or in no orbital, as between the atoms. Most metals' empty p shells aren't projected on, so their neighbours' counts and shares take in part of that weight.", "The empty d shell of Cs isn't projected on, so the other atoms' shares take in part of that weight.", "The d shell of Gd is wide enough to take in part of the neighbours' states, so its weight in the filled states can be too high.", "These states are calculated without spin–orbit coupling, which would split Cs 5p and Gd 4f.", "The remaining notes are on the crystal's structure and ground state.", "The gap in r²SCAN is typically 20 to 30% too narrow, by our tests.", "r²SCAN can choose the wrong magnetic order, or give one to a crystal that really has none."], "caution": "The crystal's structure or ground state is in some doubt; see the notes after the results.", "values": {"filled_shells": {"Cs 5p": {"electrons_per_atom": 6.0, "centre_eV": -5.41, "lower_mark_eV": -5.9, "upper_mark_eV": -4.0}, "Gd 5d": {"electrons_per_atom": 1.1, "centre_eV": -3.44, "lower_mark_eV": -5.8, "upper_mark_eV": -0.9}, "Gd 4f": {"electrons_per_atom": 7.0, "centre_eV": -1.83, "lower_mark_eV": -2.2, "upper_mark_eV": -1.3}, "P 3p": {"electrons_per_atom": 1.1, "centre_eV": -5.42, "lower_mark_eV": -9.8, "upper_mark_eV": -1.7}, "O 2p": {"electrons_per_atom": 5.0, "centre_eV": -2.65, "lower_mark_eV": -6.8, "upper_mark_eV": -0.4}}, "shares_within_0.3_eV_of_the_valence_band_top_percent": {"O 2p": 96, "Gd 4f": 1, "P 3p": 1, "the rest": 2}, "shares_within_0.3_eV_of_the_conduction_band_bottom_percent": {"Gd 4f": 98, "O 2p": 1, "the rest": 1}, "shares_of_the_highest_filled_state_percent": {"O 2p": 96, "Gd 4f": 1, "P 3p": 1, "the rest": 2}, "shares_of_the_lowest_empty_state_percent": {"Gd 4f": 98, "the rest": 1}, "other_spins_edge_below_the_valence_band_top_eV": 0.03, "other_spins_edge_above_the_conduction_band_bottom_eV": 1.08, "top_and_bottom_have_opposite_spins": true}, "structure": {"cell": {"a": 10.361, "b": 8.957, "c": 12.936, "beta": 123.73}, "sites": [["Cs", "4e", 0.222, 0.0635, 0.0407], ["Gd", "4e", 0.3167, 0.7266, 0.8189], ["P", "4e", 0.0311, 0.0279, 0.2862], ["P", "4e", 0.1994, 0.6071, 0.0266], ["P", "4e", 0.3273, 0.174, 0.3676], ["P", "4e", 0.3876, 0.0926, 0.7422], ["O", "4e", 0.0426, 0.5434, 0.9055], ["O", "4e", 0.0775, 0.583, 0.7263], ["O", "4e", 0.125, 0.5963, 0.2937], ["O", "4e", 0.1599, 0.1581, 0.3478], ["O", "4e", 0.1618, 0.7095, 0.0971], ["O", "4e", 0.2678, 0.0485, 0.5998], ["O", "4e", 0.2797, 0.207, 0.7582], ["O", "4e", 0.2985, 0.665, 0.9856], ["O", "4e", 0.3721, 0.0324, 0.3355], ["O", "4e", 0.4232, 0.5396, 0.3235], ["O", "4e", 0.4305, 0.2454, 0.4909], ["O", "4e", 0.4816, 0.6778, 0.7455]], "relaxed_in": "r²SCAN", "starting_structure": "a measured one from the Crystallography Open Database"}, "ground_state": {"method": "r²SCAN", "program": "our DFT code", "energy_above_hull_meV_per_atom": 0, "magnetic_order": "ferromagnetic", "kind_of_order_is_decided_in_this_method": false}, "notes_on_the_results": {"notes": ["The highest energy at which Cs 5p holds most of the states is −5.52 eV, with no empty range between that and the next filled states.", "The remaining notes are on the crystal's structure and ground state.", "The magnetic order is undecided, since the lowest states are too close to rank with confidence."]}, "run_times": {"this_property": ["Our DFT code, r²SCAN single point with density of states (72 atoms, 3×3×3 k-mesh, 252-point k-mesh for the density of states, spin-polarised): 13 min on 16 vCPUs (AMD EPYC)."]}}